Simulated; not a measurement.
{"formula": "Sr2CaLaIr", "space_group": "P4/mmm", "property": "Bader charges", "method": {"name": "r²SCAN, with Bader's analysis of the density", "program": "our DFT code", "known_error": "In our tests on over 100 crystals, our DFT code's and VASP's mean charges of an element differed by 0.01 e in the median, and by about 0.3 e at most, in perchlorates, where our DFT code's match a calculation with all the electrons."}, "notes": ["A Bader charge is not an oxidation state: in a salt it's usually smaller, and in an alloy it also counts how the atoms share the space.", "Our own script averages the atoms' charges, and gives any maximum of the density on a bond between two like atoms of a non-metal or metalloid to those atoms.", "Electrons between the atoms, as in an electride, count as an atom's unless the density has a maximum there.", "The values leave out spin–orbit coupling."], "structure": {"cell": {"a": 6.064, "c": 5.506}, "sites": [["Sr", "2e", 0, 0.5, 0.5], ["Ca", "1a", 0, 0, 0], ["La", "1c", 0.5, 0.5, 0], ["Ir", "1d", 0.5, 0.5, 0.5]], "relaxed_in": "r²SCAN", "starting_structure": "a calculated one from the Alexandria database"}, "values": {"mean_charges_e": {"Sr": 1.12, "Ca": -0.57, "La": 0.78, "Ir": -2.46}, "mean_basin_volumes_Å3": {"Sr": 26.4, "Ca": 62.4, "La": 39.1, "Ir": 48.1}}, "ground_state": {"method": "r²SCAN", "program": "our DFT code", "energy_above_hull_meV_per_atom": 92, "magnetic_order": "none"}, "run_times": {"this_property": ["Our DFT code, r²SCAN single point with Bader charges (5 atoms, 432 k-points): 22 s on 4 vCPUs (Intel Xeon)."]}}